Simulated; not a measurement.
{"series": "A molecule breaks one of a surface atom's bonds (the proton's relay: none; the surface: Si(100)-(2×1), with one Cl on each dimer atom; the site: 1; the bond: to *Si (a back bond); the atom's end groups: Cl₂; the atom's bonds to the solid: 2; the earlier steps: 1 × Cl₂; the atom's replaced neighbours: 1 Ge)", "what_changes": "the etchant", "about": "These values are gathered from the members' own records, and the series may have further members that aren't given here. A pair of members is compared in the methods that have both. The methods disagree on it if two put it in opposite orders, each by more than any stated margin, and it's otherwise too close to tell if one is within that margin. Signs are counted likewise. A percentage is null where the mean size is within the margin. Agreement between methods doesn't show that they're right.", "quantities": [{"quantity": "the reaction energy, in eV", "methods_and_checks": ["Plane-wave PAW DFT on slabs in VASP 6.6.1, with no zero-point terms. A learned potential proposed the structures, r²SCAN+rVV10 converged them, and any other method is a single point on those. Where 17 saddles from the same search were set against experiments, mostly for small molecules on silicon and metals, r²SCAN+rVV10's energy from the gas was off by 0.38 eV on average (70% of their mean size), and too low in 16. Against seven measured activation energies of eliminations from silanes, halodisilanes and germanes in the gas, r²SCAN+rVV10 with zero-point terms was off by 0.18 eV on average (8%), and missed our mark on the changes between like reactions (0.28 eV off, or about 100% of their mean size). On those molecules ωB97M-V (7%) and CCSD(T) (5%) met our marks. The highest step of one atom's removal didn't predict the measured activation energies of eight whole etches of Si and SiO₂, and missed our mark. Three of those, all by halogens or their atoms, had a stage for which no path to a stable product was found, and the other five were off by 0.8 eV on average (about 80%). These checks, and any counts of repeated searches, are from calculations in our DFT code, another code. The quickest 26 of 28 steps that were searched afresh in both codes had the same sort of outcome, though in one a search found only a part of the path. Their r²SCAN+rVV10 barriers and other energies differed by a mean 0.018 eV (under 2%), and by at most 0.05 eV but for two reaction energies (0.13 and 0.28 eV), whose searches probably found different products. The other 2 weren't compared. RPBE has no dispersion term, so can put a state that dispersion binds, as it does a large adsorbed molecule, far too high. The methods' agreement is therefore also counted without it."], "members": [{"member": "Cl₂", "note": "Its own record lists a doubt. A search for the etchant's first reaction there has a record of its own. Its layer is crowded, and the value includes that strain or its relief. It's to the lowest product found. The first search's product gives -2.43 eV in r²SCAN+rVV10.", "r²SCAN+rVV10": -2.79, "HSE06-D3(BJ)": -2.65, "rev-vdW-DF2": -2.55, "RPBE": -1.49}, {"member": "HCl", "note": "Its own record lists a doubt. Its layer is crowded, and the value includes that strain or its relief.", "r²SCAN+rVV10": -0.23, "HSE06-D3(BJ)": -0.18, "rev-vdW-DF2": -0.21, "RPBE": 0.58}], "agreement": {"margin": 0.03, "all methods but RPBE": {"on_each_member's_sign": {"agree": 2, "disagree": 0}, "on_each_pair's_order": {"agree": 1, "disagree": 0}}, "all methods": {"on_each_member's_sign": {"agree": 1, "disagree": 1}, "on_each_pair's_order": {"agree": 1, "disagree": 0}}, "HSE06-D3(BJ) against r²SCAN+rVV10": {"on_each_member's_sign": {"agree": 2, "disagree": 0}, "on_each_pair's_order": {"agree": 1, "disagree": 0}, "mean_difference": 0.095, "mean_absolute_difference_as_percent_of_the_mean_size": 6.3, "mean_absolute_difference_in_changes_between_members_as_percent_of_their_mean_size": 3.5}, "rev-vdW-DF2 against r²SCAN+rVV10": {"on_each_member's_sign": {"agree": 2, "disagree": 0}, "on_each_pair's_order": {"agree": 1, "disagree": 0}, "mean_difference": 0.13, "mean_absolute_difference_as_percent_of_the_mean_size": 8.6, "mean_absolute_difference_in_changes_between_members_as_percent_of_their_mean_size": 8.6}, "RPBE against r²SCAN+rVV10": {"on_each_member's_sign": {"agree": 1, "disagree": 1}, "on_each_pair's_order": {"agree": 1, "disagree": 0}, "mean_difference": 1.05, "mean_absolute_difference_as_percent_of_the_mean_size": 69.9, "mean_absolute_difference_in_changes_between_members_as_percent_of_their_mean_size": 19.1}}}]}